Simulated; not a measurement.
{"formula": "FrK2Au3Sb2", "space_group": "R-3m", "property": "refractive index and optical absorption", "method": {"name": "r²SCAN+rVV10 by independent particles, moved to HSE06's gap, without excitons, local fields, phonons or spin–orbit coupling", "program": "dft", "known_error": "In our tests on 54 crystals with direct gaps over 1.2 eV, it missed the refractive index measured below the gap by 3% on average, while Abbe numbers were about a quarter too high, and absorption near the edge was often only half the measured."}, "notes": ["If p, d or f levels of Au and Sb form a band edge, spin–orbit coupling mixes them, which can brighten a weak or forbidden transition, though not one that parity forbids, and can shrink the spread between polarisations.", "The onsets share the error of HSE06's gap. In our tests on 150 semiconductors to which it gave 1 to 4 eV, HSE06 missed the measured gap by 0.3 eV on average, and was up to about 1 eV too narrow in ionic ones.", "Coordinates of k are in the reciprocal axes of the conventional cell.", "The remaining notes are on the crystal's structure and ground state.", "Nearly all the compounds of Fr from which the hull is built are copies of like elements' compounds, so a missing competing phase is likelier than usual.", "Without spin–orbit coupling, a narrow gap in r²SCAN+rVV10 of a compound of Sb, Te, Hg or Tl can be too wide as well as too narrow.", "With spin–orbit coupling a gap in r²SCAN+rVV10 is usually too narrow, so it needn't be nearer the real one than the gap without."], "caution": "Some of these results are doubtful; see the notes after them.", "values": {"refractive_index_at_long_wavelengths": 3.1, "electronic_permittivity": 9.61, "refractive_index_at_589_nm": 4.48, "refractive_index_at_589_nm_by_polarisation": {"across c": 4.42, "along c": 4.65}, "birefringence_at_long_wavelengths": 0.016, "birefringence_at_589_nm": 0.232, "abbe_number": null, "onset_of_direct_absorption_at_1_per_μm_eV": 1.53, "onset_above_band_gap_eV": 0.22, "onset_of_direct_absorption_at_10_per_μm_eV": 2.03, "direct_absorption_at_589_nm_per_μm": 19, "efficiency_of_an_ideal_solar_cell_0.5_μm_thick_by_direct_absorption_percent": 26.5}, "structure": {"cell": {"a": 6.34, "c": 21.789}, "sites": [["Fr", "3a", 0, 0, 0], ["K", "6c", 0, 0, 0.4205], ["Au", "9d", 0.5, 0, 0.5], ["Sb", "6c", 0, 0, 0.2557]], "relaxed_in": "r²SCAN+rVV10", "starting_structure": "a guess, made by putting other elements into another crystal's structure, with its cell estimated from like compounds, by learned potentials and a fit to DFT's volumes"}, "ground_state": {"method": "r²SCAN+rVV10", "program": "dft", "energy_above_hull_meV_per_atom": 0, "magnetic_order": "none"}, "notes_on_the_results": {"notes": ["Every transition is moved up by 0.25 eV, which makes the least direct gap 1.44 eV, as in HSE06. The band gap in HSE06 is 1.31 eV, and without phonons nothing is absorbed between the two.", "The transition across r²SCAN+rVV10's least direct gap, at the zone-boundary point k = (0, 0.5, 1), is weak: its Kane energy 2|p|²/m is 0.58 eV, as a mean over polarisations (0.64 across c and 0.46 along c). The first transition at that point whose mean Kane energy is 1 eV or more lies 0.72 eV higher.", "Some polarisation reaches 1 per μm at 1.52 eV, and at 1.65 eV all of them do, a spread of 0.12 eV. By axis, it is first reached at 1.52 eV across c and 1.65 eV along c.", "Up to 8 eV, the mean ε₂, smoothed by 0.1 eV, has a peak of 16 at 3.1 eV.", "Light of 589 nm lies above the direct gap, so the index there is the real part of a complex one, which we haven't tested and which can change fast with the wavelength. The mean index doesn't rise from 656 nm to 486, where it is 4.01 and 3.79, so it has no Abbe number.", "Sunlight (AM1.5G) offers 35.6 mA/cm² above the band gap of 1.31 eV, of which a film 500 nm thick on a mirror, with no reflection at its front, absorbs 28.4 by direct transitions. With only the radiative loss of a perfect absorber with that gap, a film's efficiency would be 26.5%.", "Spin–orbit coupling, which is left out, narrows the least direct gap by 0.20 eV, and may move the onsets by as much."]}, "run_times": {"this_property": ["HSE06 single point with band energies (8 atoms, 108 k-points, bands at 3 k-points): 32 s on 32 vCPUs (AMD EPYC).", "r²SCAN+rVV10 single point with independent-particle optics, 2 runs (8 atoms, 108 k-points): 33 s (1 k-point for the optics, 14 empty bands) and 7.5 min (45 empty bands, k·p interpolation between the k-points) on 4 vCPUs (AMD EPYC).", "Together these used 49 vCPU-minutes."]}}